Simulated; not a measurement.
{"formula": "KCl", "space_group": "Fm-3m", "property": "spin–orbit splittings at the band edges", "method": {"name": "r²SCAN with spin–orbit coupling", "program": "dft", "known_error": "In our tests on 11 semiconductors with no atom heavier than tellurium, r²SCAN's split-off energies were typically 5% under the measured ones (in Carrier and Wei, arXiv:cond-mat/0403409), while its gaps are usually too narrow, and its spin splittings have had only one test against measurement (Sakano et al., arXiv:1205.3005)."}, "notes": ["The bands, and so the gap, were made self-consistent with spin–orbit coupling, with no atom moved.", "The crystal has an inversion, which with time reversal keeps every level twofold, so no band's spins are split.", "The remaining notes are on the crystal's structure and ground state.", "The gap of a halide in r²SCAN+rVV10 is typically 25 to 35% too narrow, by our tests."], "caution": "The crystal's structure or ground state is in some doubt; see the notes after the results.", "values": {"r²SCAN_gap_without_the_coupling_eV": 5.93, "r²SCAN_gap_with_the_coupling_eV": 5.89, "valence_top_at": "Γ", "conduction_bottom_at": "Γ", "valence_split_off_energy_eV": 0.12, "valence_spin_splitting_meV": 0, "valence_spin_splitting_coefficient_α_eV_Å": 0, "conduction_spin_splitting_meV": 0, "conduction_spin_splitting_coefficient_α_eV_Å": 0}, "measured": ["The measured band gap is 8.7 eV, at an unstated temperature, taken here to be of the form with space group Fm-3m (quoted by Aguado et al., arXiv:cond-mat/9809176, 1998).", "A measured gap includes the effects of vibrations and of spin–orbit coupling, which usually narrow it, and an optical one is lower again by the exciton's binding. Where the gap is indirect, a value that isn't said to be direct or indirect may be the lowest direct gap.", "Measured: band gap 8.5 eV.", "Measured: band gap 8.4 eV (direct).", "Measured: band gap 8.5 eV (rock-salt, approximate)."], "structure": {"cell": {"a": 6.235}, "sites": [["K", "4a", 0, 0, 0], ["Cl", "4b", 0.5, 0.5, 0.5]], "relaxed_in": "r²SCAN+rVV10", "starting_structure": "a measured one from the Crystallography Open Database"}, "ground_state": {"method": "r²SCAN+rVV10", "program": "dft", "energy_above_hull_meV_per_atom": 0, "magnetic_order": "none"}, "notes_on_the_results": {"notes": ["Without the coupling, the valence edge at Γ is a threefold level. With it, the edge there is fourfold, counting spins, and a twofold level lies 122 meV lower, which is the split-off energy.", "Without the coupling, the conduction edge isn't a threefold level that lies clear of the other bands, so it gets no split-off energy.", "The remaining notes are on the crystal's structure and ground state.", "Learned potentials relaxed some other structures of this formula and put them higher, and DFT didn't calculate them, so one may still be lower."]}, "run_times": {"this_property": ["r²SCAN single point, 2 runs (2 atoms): 4 s (5×5×5 k-mesh) and 5 s (9×9×9 k-mesh) on 4 vCPUs (AMD EPYC).", "r²SCAN single point with band energies, 2 runs (2 atoms, 5×5×5 k-mesh): 4 s (bands at 45 k-points) and 4 s (bands at 2 k-points) on 4 vCPUs (AMD EPYC).", "r²SCAN+SOC single point with band energies (2 atoms, 5×5×5 k-mesh, with a search for the band edges over many further k-points): 5 s on 4 vCPUs (AMD EPYC).", "Together these used 88 vCPU-seconds."]}}